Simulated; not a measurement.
{"formula": "CaF2", "space_group": "Pnma", "property": "quasiparticle band gap", "method": {"name": "G₀W₀ from r²SCAN, without phonons or spin–orbit coupling", "program": "dft", "known_error": "In our tests on 11 crystals to which it gave over 7 eV, G₀W₀ from r²SCAN missed the measured band gap by 0.45 eV on average and by up to 0.9, and was too wide in all five oxides and too narrow in three of four fluorides."}, "notes": ["Excitons absorb light below this gap: in our calculations on halides by 0.1 eV in a network with a narrow gap, as in PbI₂, and by 0.5 to 2.3 eV where the gap is wide or the complexes are separate, as in NaCl, LiF and Cs₂TiBr₆.", "The DFT code gives the quasiparticle levels, and our own scripts extrapolate them in plane waves and k-points and interpolate them onto a denser mesh of k-points.", "Coordinates of k are in the reciprocal axes of the conventional cell.", "The remaining notes are on the crystal's structure and ground state.", "A real form can lie above another if it is made at high pressure or temperature. DFT can also misrank two forms, as r²SCAN puts rutile above anatase, and hcp Co above bcc."], "caution": "Some of these results are doubtful; see the notes after them.", "values": {"band_gap_eV": 12.19, "gap_type": "direct, or nearly so", "valence_top_at": "Γ", "conduction_bottom_at": "Γ", "least_direct_gap_eV": 12.19, "numerical_error_eV": 0.14, "quasiparticle_weight_at_valence_top": 0.81, "quasiparticle_weight_at_conduction_bottom": 0.89, "gap_between_the_same_states_in_r²SCAN_eV": 8.73, "gap_between_the_same_states_with_bare_exchange_eV": 20.5}, "measured": ["Measured on CaF2 (Fm-3m): band gap 12.0 eV.", "Measured on CaF2 (Fm-3m): band gap 12.5 eV.", "Measured on CaF2 (Fm-3m): band gap 12.1 eV (bulk).", "Measured on CaF2 (Fm-3m): smallest direct gap 12.1 eV (far-UV reflectance).", "Measured on CaF2 (fluorite, Fm-3m): smallest direct gap 11.7 eV (single crystal, Γ15-Γ1 interband transition, above exciton peak, reflection spectra)."], "structure": {"cell": {"a": 5.927, "b": 3.563, "c": 6.972}, "sites": [["Ca", "4c", 0.2492, 0.25, 0.111], ["F", "4c", 0.3573, 0.25, 0.426], ["F", "4c", 0.479, 0.25, 0.8355]], "relaxed_in": "r²SCAN", "starting_structure": "a calculated one from the Materials Project"}, "ground_state": {"method": "r²SCAN", "program": "dft", "energy_above_hull_meV_per_atom": 35, "band_gap_eV": 8.73, "magnetic_order": "none"}, "notes_on_the_results": {"notes": ["Other k-points, in another valley or along a flat band, lie so near an edge in energy that whether the gap is direct is too close to tell. Taken at face value, the valence band is 0.04 eV lower at a point near k = (0.3, 0, 0) than at Γ.", "On 40 k-points, with the screening and the empty bands cut off at 100 eV, G₀W₀'s gap is an unconverged 11.50 eV. Extrapolating the mesh, from 16 and 40 points, changes that by −0.01 eV. Extrapolating the basis, by runs with harder PAW files and cutoffs of up to 260 eV on a coarser mesh, and by a remainder that is fitted to higher cutoffs in small cells, changes it by +0.70 eV. The numerical error is about ±0.14 eV, mostly from the basis.", "Leaving out phonons usually makes so wide a gap wider than the real one, but G₀W₀ itself can fall short here, and the two errors then partly cancel: against measured gaps with the phonons' narrowing removed, G₀W₀ from r²SCAN was 0.3 eV too narrow in MgO and 0.9 in LiF.", "The remaining notes are on the crystal's structure and ground state.", "The crystal lies 35 meV per atom above another structure of this formula, a measured one (COD 2300449) in space group Fm-3m."]}, "run_times": {"this_property": ["G₀W₀@r²SCAN quasiparticle energies with their ground state, 6 runs (12 atoms): from 6 s (4 k-points, 382 bands, 100 eV screening cutoff) to 47 s (4 k-points, 1,450 bands, 260 eV screening cutoff) on 4 vCPUs (AMD EPYC), summing to 2.4 min.", "r²SCAN single point with band energies (12 atoms, 60 k-points, bands at 13 k-points): 7 s on 4 vCPUs (AMD EPYC).", "Together these used 10 vCPU-minutes."]}}